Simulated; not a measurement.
{"formula": "KCaTaS4", "space_group": "P2_1/m", "property": "relaxed structure and formation energy", "method": {"name": "r²SCAN+rVV10", "program": "dft"}, "notes": ["A learned potential took the relaxation's first steps, and DFT finished it. No distortion of lower symmetry was looked for, except any that an order of spins or orbitals brings, so the crystal may be unstable against one.", "The values with spin–orbit coupling rest on a further run, with no atom moved. All the others leave it out.", "The hull is built from a list of measured and predicted phases of these elements, in the same method. Most of those were relaxed by a learned potential and then loosely by DFT, which in a few left the potential's cell as it was.", "In our tests the cohesive energies of 22 transition metals missed by 0.4 eV per atom on average, and a compound carries its elements' errors in proportion.", "A label such as S1 counts that element's sites, in the structure's order.", "The formation energy is relative to bcc K, fcc Ca, bcc Ta and orthorhombic S₈.", "Our list of phases has no other structure of this formula, so none was compared.", "The gap in r²SCAN+rVV10 is typically 20 to 30% too narrow, by our tests."], "structure": {"cell": {"a": 6.735, "b": 6.825, "c": 8.566, "beta": 107.56}, "sites": [["K", "2e", 0.2392, 0.25, 0.4387], ["Ca", "2e", 0.2766, 0.25, 0.9484], ["Ta", "2e", 0.727, 0.25, 0.8204], ["S", "2e", 0.9307, 0.25, 0.0824], ["S", "2e", 0.9282, 0.25, 0.6512], ["S", "4f", 0.4983, 0.007, 0.2224]], "relaxed_in": "r²SCAN+rVV10", "before_relaxation": {"source": "a calculated one from the Alexandria database", "space_group": "P2_1/m", "cell": {"a": 6.822, "b": 6.99, "c": 8.779, "beta": 106.89}, "sites": [["K", "2e", 0.2379, 0.25, 0.4375], ["Ca", "2e", 0.2811, 0.25, 0.9507], ["Ta", "2e", 0.7345, 0.25, 0.826], ["S", "2e", 0.935, 0.25, 0.081], ["S", "2e", 0.9389, 0.25, 0.6618], ["S", "4f", 0.4884, 0.0036, 0.2156]]}}, "values": {"formation_energy_eV_per_atom": -1.617, "energy_above_hull_meV_per_atom": 36, "cohesive_energy_eV_per_atom": 5.01, "band_gap_eV": 2.68, "gap_is_direct": false, "least_direct_gap_eV": 2.73, "density_g_per_cm3": 3.44, "volume_Å3_per_atom": 26.82, "magnetic_order": "none", "formation_energy_with_spin_orbit_eV_per_atom": -1.616, "band_gap_with_spin_orbit_eV": 2.68, "least_direct_gap_with_spin_orbit_eV": 2.73, "dimensions_of_bonding": 3, "is_polar": false, "nearest_neighbours_Å": {"Ta–S": 2.25, "Ca–S": 2.89, "K–S": 3.13}, "neighbours": {"K": "8 S at 3.13 to 3.60 Å", "Ca": "8 S (6 at 2.89 to 2.98 and 2 at 3.67 Å) and 2 Ta at 3.52 and 3.53 Å [1 more S at 4.20 Å]", "Ta": "4 S (1 at 2.25, 1 at 2.26 and 2 at 2.28 Å) [TaS₄ tetrahedron, angles 101 to 113°]", "S1": "1 Ta at 2.25 Å, 3 Ca (1 at 2.89 and 2 at 3.67 Å) and 1 K at 3.13 Å", "S2": "1 Ta at 2.26 Å, 1 Ca at 2.90 Å and 3 K (1 at 3.16 and 2 at 3.60 Å)", "S3": "1 Ta at 2.28 Å, 2 Ca at 2.89 and 2.98 Å and 2 K at 3.34 and 3.40 Å"}, "shortest_distances_of_other_pairs_Å": {"K–Ta": 3.87}, "lowest_mixture_of_other_formulas": [{"formula": "KTaS3", "space_group": "Pnma", "share_of_atoms": 0.714, "formation_energy_eV_per_atom": -1.32, "structure_is_from": "our own calculations"}, {"formula": "CaS", "space_group": "Fm-3m", "share_of_atoms": 0.286, "formation_energy_eV_per_atom": -2.485, "structure_is_from": "the Materials Project"}], "energy_above_that_mixture_meV_per_atom": 36}, "notes_on_the_results": {"notes": ["Through its 8 S, Ca shares edges with 4 Ca and 4 Ta, and corners with 2 Ca. Through its 4 S, Ta shares edges with 4 Ca. That count leaves out K.", "No moments survive from a start with parallel spins.", "The band gap is indirect, from a point near k = (0.37, 0, 0.2) to Γ. The least direct gap lies at Γ. Here k is in the reciprocal axes of the conventional cell."], "on_the_method": {"known_error": "On compounds with a large volume per atom in our tests, it missed measured formation enthalpies by 0.06 eV per atom and volumes by 1.7% on average. Its competing phases and elements may have used any of our builds. Put on one zero, their energies agreed within 0.13 meV per atom in nine of ten, but about one magnetic run in fifty ended in another state."}}, "run_times": {"relaxation_and_ground_state": ["The learned potential PET-MAD, first guess at the structure, which DFT may not use (14 atoms): 13 s on 4 vCPUs (AMD EPYC).", "r²SCAN+rVV10 single point, 2 runs (14 atoms): 10 s (24 k-points, spin-polarised) and 17 s (3×3×3 k-mesh) on 4 vCPUs (AMD EPYC).", "r²SCAN+rVV10 single point (14 atoms, 96 k-points): 5 s on 16 vCPUs (AMD EPYC).", "r²SCAN+rVV10 relaxation (14 atoms, 24 k-points, 6 steps): 11 s on 16 vCPUs (Intel Xeon).", "r²SCAN+rVV10 single point with band energies, 2 runs (14 atoms, 24 k-points): 9 s (bands at 26 k-points) and 40 s (bands at 85 k-points) on 16 vCPUs (Intel Xeon).", "r²SCAN+rVV10 single point with band energies (14 atoms, 24 k-points, bands at 10 k-points): 12 s on 4 vCPUs (Intel Xeon).", "r²SCAN+rVV10+SOC single point with band energies (14 atoms, 3×3×3 k-mesh, bands at 13 k-points): 12 s on 16 vCPUs (AMD EPYC).", "Together these used 24 vCPU-minutes."]}}